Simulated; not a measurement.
{"formula": "Rb6PtSn", "space_group": "Amm2", "property": "magnetic ground state among collinear orders", "method": {"name": "r²SCAN", "program": "dft", "known_error": "On metals with no moment on V to Ni or in an f shell in our tests, it told rightly whether a magnet has a net moment or is an antiferromagnet in 4 of 7, gave moments to 7 of 18 that have no magnetic order, and made weak magnets' moments several times too large. Its competing phases and elements may have used any of our builds. Put on one zero, their energies agreed within 0.13 meV per atom in nine of ten, but about one magnetic run in fifty ended in another state."}, "notes": ["The values with spin–orbit coupling rest on a further run, with no atom moved and the spins started along c. All the others leave it out.", "The polarisation is averaged over about 0.1 eV."], "caution": "Some of these results are doubtful; see the notes after them.", "values": {"magnetic_order": "ferromagnetic", "kind_of_order_is_decided_in_this_method": false, "net_moment_μB_per_formula_unit": 0.48, "magnetisation_T": 0.01, "spin_polarisation_at_fermi_level_percent": 3, "with_spin_orbit": {"net_spin_moment_μB_per_formula_unit": 0.21}, "without_it_on_the_same_k_points": {"net_spin_moment_μB_per_formula_unit": 0.21}, "list_of_orders": [{"order": "parallel spins", "energy_meV_per_magnetic_atom": 0}, {"order": "no moments", "energy_meV_per_magnetic_atom": 3.1}]}, "structure": {"cell": {"a": 4.673, "b": 14.685, "c": 15.653}, "sites": [["Rb", "2a", 0, 0, 0], ["Rb", "2b", 0.5, 0, 0.2836], ["Rb", "4d", 0, 0.2065, 0.8252], ["Rb", "4e", 0.5, 0.1357, 0.5959], ["Pt", "2a", 0, 0, 0.7294], ["Sn", "2b", 0.5, 0, 0.8014]], "relaxed_in": "r²SCAN", "starting_structure": "a calculated one from the Alexandria database"}, "ground_state": {"method": "r²SCAN", "program": "dft", "energy_above_hull_meV_per_atom": 47}, "notes_on_the_results": {"notes": ["By their coarse meshes of k-points, the list's energies can be several meV off.", "The magnetic order is undecided, since no order with opposed spins was tried. The values are for parallel spins. The moment lies between the atoms. DFT often gives a metal weak moments that the real one lacks, so this one's may not be real.", "This is the lowest state found from two collinear starts. The list's distances and energies, per magnetic atom, are from rougher runs with fewer k-points, on the structure relaxed from parallel spins. With the two compared states relaxed and with the full k-points, the best other state lies 3.0 meV per magnetic atom higher. Most of the moment lies outside the spheres of the atoms that count as magnetic, so these energies aren't couplings between those atoms' spins. The atoms that count as magnetic here are 2/3 of the Rb.", "Its states at the Fermi level have no value with spin–orbit coupling, since the ground state and the further runs with it and without it don't all have the same net moment, which may or may not be the coupling's doing."]}}